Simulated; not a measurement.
{"series": "A molecule parts over two of the surface's atoms (the etchant: HCl; the surface: GaAs(110), with one OH on each top Ga and one H on each top As; the atoms to which its halves are drawn: Ga and OH)", "what_changes": "the proton's relay", "about": "These values are gathered from the members' own records, and the series may have further members that aren't given here. A pair of members is compared in the methods that have both. The methods disagree on it if two put it in opposite orders, each by more than any stated margin, and it's otherwise too close to tell if one is within that margin. Signs are counted likewise. A percentage is null where the mean size is within the margin. Agreement between methods doesn't show that they're right.", "quantities": [{"quantity": "the reaction energy, in eV", "methods_and_checks": ["Plane-wave PAW DFT on slabs in the DFT code, with no zero-point terms. A learned potential proposed the structures, r²SCAN+rVV10 converged them, and any other method is a single point on those. This sort of step hasn't been checked against measurements. Where 17 saddles from the same search were set against experiments, mostly for small molecules on silicon and metals, r²SCAN+rVV10's energy from the gas was off by 0.38 eV on average (70% of their mean size), and too low in 16. RPBE has no dispersion term, so can put a state that dispersion binds, as it does a large adsorbed molecule, far too high. The methods' agreement is therefore also counted without it. A relay comes back unchanged, so it can't change this energy. Any differences here only show which forms of the surface and the product each case's search found."], "members": [{"member": "H₂O", "note": "Its own record lists a doubt. It's to the lowest product found. The path's own is -0.43 eV in r²SCAN+rVV10.", "r²SCAN+rVV10": -0.8, "HSE06-D3(BJ)": -0.91, "rev-vdW-DF2": -0.77, "RPBE": -0.68, "ωB97M-V": -0.83}, {"member": "none", "note": "Its own record lists a doubt.", "r²SCAN+rVV10": -0.8, "HSE06-D3(BJ)": -0.91, "rev-vdW-DF2": -0.77, "RPBE": -0.67, "ωB97M-V": -0.84}], "agreement": {"margin": 0.03, "all methods but RPBE": {"on_each_member's_sign": {"agree": 2, "disagree": 0}, "on_each_pair's_order": {"agree": 0, "disagree": 0, "too_close_to_tell": 1}}, "all methods": {"on_each_member's_sign": {"agree": 2, "disagree": 0}, "on_each_pair's_order": {"agree": 0, "disagree": 0, "too_close_to_tell": 1}}, "HSE06-D3(BJ) against r²SCAN+rVV10": {"on_each_member's_sign": {"agree": 2, "disagree": 0}, "on_each_pair's_order": {"agree": 0, "disagree": 0, "too_close_to_tell": 1}, "mean_difference": -0.11, "mean_absolute_difference_as_percent_of_the_mean_size": 13.7, "mean_absolute_difference_in_changes_between_members_as_percent_of_their_mean_size": null}, "rev-vdW-DF2 against r²SCAN+rVV10": {"on_each_member's_sign": {"agree": 2, "disagree": 0}, "on_each_pair's_order": {"agree": 0, "disagree": 0, "too_close_to_tell": 1}, "mean_difference": 0.03, "mean_absolute_difference_as_percent_of_the_mean_size": 3.8, "mean_absolute_difference_in_changes_between_members_as_percent_of_their_mean_size": null}, "ωB97M-V against r²SCAN+rVV10": {"on_each_member's_sign": {"agree": 2, "disagree": 0}, "on_each_pair's_order": {"agree": 0, "disagree": 0, "too_close_to_tell": 1}, "mean_difference": -0.035, "mean_absolute_difference_as_percent_of_the_mean_size": 4.4, "mean_absolute_difference_in_changes_between_members_as_percent_of_their_mean_size": null}, "RPBE against r²SCAN+rVV10": {"on_each_member's_sign": {"agree": 2, "disagree": 0}, "on_each_pair's_order": {"agree": 0, "disagree": 0, "too_close_to_tell": 1}, "mean_difference": 0.125, "mean_absolute_difference_as_percent_of_the_mean_size": 15.6, "mean_absolute_difference_in_changes_between_members_as_percent_of_their_mean_size": null}}}]}